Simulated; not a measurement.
{"formula": "Ca2Al2O5", "space_group": "Ima2", "property": "point defect", "of": {"defect": "interstitial O"}, "method": {"name": "r²SCAN supercell at one k-point, searched from several starting structures in PBEsol, corrected for its size, and set against HSE06's band edges, with the energies of the states that are stable or nearly so from a larger supercell of 216 atoms", "program": "VASP 6.6.1, with our DFT code for the band edges and the permittivity, and pydefect 0.10.1 for the correction", "known_error": "This sort of defect wasn't checked systematically, but donors' levels deeper than 0.1 eV were 0.4 eV from measured ones on average, and anion vacancies' 0.6 eV; formation energies were 0.5 eV off for Schottky and Frenkel pairs, nearly all in halides, and a like calculation of neutral oxygen vacancies was 0.8 eV off; those tests had no larger supercell."}, "notes": ["Charges from 0 to −2 were calculated, in a supercell of 90 atoms whose images lie 11.0 Å apart. There, at one mean-value k-point, away from Γ, VASP relaxed 22 defect structures with PBEsol, and then, with r²SCAN, the best at each charge that the defect held. A relaxation stops, often at its first step in the second functional, once it is predicted to gain under 4 meV more in the first or 8 meV in the second, and that gain is counted. One that runs out of steps may have up to 50 meV left. The size correction (after Kumagai and Oba) uses a static permittivity of 9.8 to 14.3 by axis.", "The remaining notes are on the crystal's structure and ground state.", "The measured crystal that matches it was made under high pressure, and may be only metastable at normal pressure.", "The gap in r²SCAN is typically 20 to 30% too narrow, by our tests."], "caution": "Some of these results are doubtful; see the notes after them.", "structure": {"cell": {"a": 14.374, "b": 5.404, "c": 5.228}, "sites": [["Ca", "8c", 0.1074, 0.0245, 0], ["Al", "4a", 0, 0, 0.4936], ["Al", "4b", 0.25, 0.5744, 0.0427], ["O", "4b", 0.25, 0.6365, 0.3791], ["O", "8c", 0.0104, 0.7477, 0.2447], ["O", "8c", 0.1412, 0.0562, 0.4792]], "relaxed_in": "r²SCAN", "starting_structure": "a measured one from the Crystallography Open Database"}, "values": {"host_band_gap_eV": 5.3, "stable_charges": [0, -1, -2], "further_charges_may_be_stable": true, "transition_levels": [{"charges": "0/-1", "above_valence_band_eV": 1.47, "below_conduction_band_eV": 3.83}, {"charges": "-1/-2", "above_valence_band_eV": 1.51, "below_conduction_band_eV": 3.79}], "formation_energy_with_fermi_level_at_valence_band_top_eV": {"0": 1.87, "-1": 3.34, "-2": 4.85}, "formation_energy_with_fermi_level_in_mid_gap_eV": -0.45, "growth_for_these_energies": {"favours_the_defect": "most", "chemical_potentials_from_elements_at_0_K_eV": {"O": -1.1}, "in_equilibrium_with": ["O₂ gas at 1000 K and 1 bar"]}, "opposite_growth": {"chemical_potentials_from_elements_at_0_K_eV": {"O": -5.56}, "in_equilibrium_with": ["solid CaO from the Materials Project", "solid CaAl₂ from the Materials Project"], "adds_to_formation_energy_eV": 4.46}, "unpaired_electrons": {"0": 0, "-1": 1, "-2": 0}, "capture_of_a_carrier": {"charge_before": -1, "captures": "electron", "zero_phonon_line_eV": 3.79, "relaxation_energy_eV": 1.15, "mean_phonon_energy_meV": 67, "huang_rhys_factor": 17.2, "classical_barrier_to_nonradiative_capture_eV": 1.52, "emission_peak_if_radiative_eV": 2.64, "emission_width_at_300_K_eV": 0.7}}, "ground_state": {"method": "r²SCAN", "program": "our DFT code", "energy_above_hull_meV_per_atom": 0, "magnetic_order": "none"}, "notes_on_the_results": {"notes": ["Aligned by the mean electrostatic potential, HSE06's valence-band top lies 0.80 eV below r²SCAN's, and its conduction-band bottom 0.18 eV above r²SCAN's, whose gap is 4.33 eV with the supercell's settings. Unless it is said below, a deep level stays put while those edges move, so its depth changes by that edge's shift.", "With r²SCAN, VASP also relaxed the states that are stable or nearly so in a larger supercell, of 216 atoms whose images lie 14.4 Å apart, and corrected them likewise. That changed their energies by 0.00 eV at 0, +0.01 eV at −1 and +0.02 eV at −2. The results include those changes, while the structures, the relaxation that follows a capture and any other state's energy are the first cell's. Counting from the valence-band top, the first cell alone gave (0/−1) at 1.46 eV; (−1/−2) at 1.50 eV.", "At a charge of −2, it has 2 Al at 1.87 to 1.92 Å and 2 Ca at 2.38 Å. At a charge of −1, with one unpaired electron and 48% of the atoms' spin on one O, it has 2 Al at 1.88 to 2.02 Å and 2 Ca at 2.53 Å. At a charge of 0, it has 1 O at 1.55 Å and 1 Al at 1.79 Å.", "From its element at 0 K, whatever else that would form, it costs 1.10 eV less.", "At a charge of −1 the defect can capture an electron from the conduction-band bottom, which frees 3.79 eV. The atoms then move, by 1.7 amu^½ Å in mass-weighted distance, and give 1.15 eV to phonons, so the emission peaks at 2.64 eV. Of that relaxation, 0.45 eV is the correction for the cell's size, mostly for the ions' polarisation beyond it. The motion and its forces are only those within the cell. By the forces that set off that motion, the phonons' mean energy is 67 meV, and so the Huang–Rhys factor is 17. That makes the band 0.65 eV wide at half its height in the cold, and 0.70 eV at 300 K. The two states' parabolas cross 1.5 eV up, which is the classical barrier to capture without light. Any error in HSE06's gap passes into these energies. Stiff modes rule the phonons' mean energy, so the Huang–Rhys factor is a lower bound. The electron is taken from its band's edge, though by this method it first traps itself in this crystal, by perhaps 0.49 eV, which would lower the zero-phonon line by as much. In our tests in GaN, this method's emission peaks were 0.15 to 0.9 eV too low.", "No run was made at a positive charge, since the search stops where PBEsol shows no level of the defect's own for more holes, so such a state isn't ruled out.", "O₂ is taken as no richer than at 1000 K and 1 bar, and all else is at 0 K. With the Fermi level less than 2.88 eV below the conduction-band bottom its energy is below zero, so it would form until it had pushed the Fermi level back.", "The charge −1 is stable by only 0.02 eV, which is within this method's error, so it may not be stable at all. Each charge's spin was chosen at a k-point that splits degenerate levels, and in PBEsol unless another came close there, so a higher one may be the true one. Only its likeliest places were calculated, so a lower one may have been missed. Only the nearest neighbours are listed, so longer bonds may be left out. HSE06 often makes so wide a gap too narrow, by a few tenths of an eV or, in the widest, by over 2 eV, so levels may lie further from one edge or both than is given, and one just inside the true gap may be missed. The edges' error also passes into the formation energies of charged states, and of those with a shallow or localised carrier."]}, "run_times": {"this_property": ["Our DFT code, r²SCAN single point (18 atoms, 72 k-points): 12 s on 4 vCPUs (AMD EPYC).", "Our DFT code, HSE06 single point with band energies (18 atoms, 32 k-points, bands at 2 k-points): 44 s on 16 vCPUs (AMD EPYC).", "Our DFT code, r²SCAN single point with band energies (18 atoms, 128 k-points, bands at 4 k-points): 16 s on 4 vCPUs (AMD EPYC).", "Our DFT code, r²SCAN DFPT Γ-point phonons, permittivity and Born charges with their ground state (18 atoms, 72 k-points, further k-points of its own for the field's response): 36 s on 16 vCPUs (AMD EPYC).", "pydefect, finite-size charge corrections, 17 runs: 2 to 3 s each on 4 vCPUs (AMD EPYC), summing to 46 s.", "Its runs, timed or not, include those on the perfect crystal, and any on an element, but not those behind its hull of competing phases."]}}